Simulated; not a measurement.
{"formula": "C13H9N3O2", "space_group": "P2_1", "property": "relaxed structure and formation energy", "method": {"name": "r²SCAN+rVV10", "program": "dft", "known_error": "On molecular and organic crystals with hydrogen in our tests, none with a Hubbard U, it put 14 formation energies 0.1 eV per atom below their measured enthalpies, and made volumes 5% too small, on average. Its competing phases and elements may have used any of our builds. Put on one zero, their energies agreed within 0.13 meV per atom in nine of ten, but about one magnetic run in fifty ended in another state."}, "notes": ["The hull is built from a list of measured and predicted phases of these elements, in the same method. Most of those were relaxed by a learned potential and then loosely by DFT, which in a few left the potential's cell as it was.", "The formation energy leaves out zero-point energy, which matters with so much hydrogen.", "The cohesive energy is relative to free atoms, and not to free molecules.", "An organic compound can lie far above the hull and still keep, since its bonds change only over high barriers.", "The groups are judged by their atoms' distances, and leave out bonds to metals.", "A label such as C1 counts that element's sites, in the structure's order.", "The formation energy is relative to graphite, H₂ molecules, O₂ molecules and N₂ molecules.", "Our list of phases has no other structure of this formula, so none was compared."], "caution": "Some of these results are doubtful; see the notes after them.", "structure": {"cell": {"a": 7.477, "b": 7.032, "c": 9.941, "beta": 103.02}, "sites": [["C", "2a", 0.0114, -0.0004, 0.01], ["C", "2a", 0.0281, 0.5874, 0.4214], ["C", "2a", 0.0601, 0.5, 0.3011], ["C", "2a", 0.048, 0.9683, 0.1514], ["C", "2a", 0.1423, 0.9586, 0.9344], ["C", "2a", 0.1623, 0.1318, 0.6115], ["C", "2a", 0.1736, 0.6176, 0.5354], ["C", "2a", 0.2194, 0.9032, 0.2214], ["C", "2a", 0.2333, 0.4325, 0.2936], ["C", "2a", 0.312, 0.8873, 0.0061], ["C", "2a", 0.3468, 0.5583, 0.5263], ["C", "2a", 0.353, 0.8643, 0.1485], ["C", "2a", 0.3752, 0.4658, 0.4073], ["H", "2a", 0.0588, 0.4976, 0.7936], ["H", "2a", 0.1187, 0.5598, 0.0422], ["H", "2a", 0.1522, 0.6873, 0.6276], ["H", "2a", 0.2427, 0.2008, 0.5479], ["H", "2a", 0.2586, 0.3606, 0.2034], ["H", "2a", 0.2485, 0.8797, 0.332], ["H", "2a", 0.4617, 0.5817, 0.6128], ["H", "2a", 0.4869, 0.8089, 0.1983], ["H", "2a", 0.512, 0.4194, 0.4032], ["O", "2a", 0.401, 0.7318, 0.8279], ["O", "2a", 0.3881, 0.3586, 0.0115], ["N", "2a", 0.1063, 1.0008, 0.7932], ["N", "2a", 0.2406, 0.0822, 0.7387], ["N", "2a", 0.4511, 0.8234, 0.9344]], "relaxed_in": "r²SCAN+rVV10", "before_relaxation": {"source": "a measured one from the Crystallography Open Database", "space_group": "P2_1", "cell": {"a": 7.519, "b": 7.223, "c": 10.049, "beta": 103.63}, "sites": [["C", "2a", 0.0156, 0, 0.0111], ["C", "2a", 0.0244, 0.5857, 0.4146], ["C", "2a", 0.0553, 0.498, 0.2991], ["C", "2a", 0.0561, 0.965, 0.1501], ["C", "2a", 0.1441, 0.956, 0.9367], ["C", "2a", 0.1628, 0.1314, 0.618], ["C", "2a", 0.1685, 0.6139, 0.5277], ["C", "2a", 0.2218, 0.894, 0.2167], ["C", "2a", 0.2265, 0.4295, 0.2934], ["C", "2a", 0.3071, 0.8815, 0.0048], ["C", "2a", 0.3391, 0.5524, 0.5218], ["C", "2a", 0.3529, 0.8529, 0.144], ["C", "2a", 0.3672, 0.4609, 0.4062], ["H", "2a", 0.0331, 0.4908, 0.7994], ["H", "2a", 0.0985, 0.5534, 0.0331], ["H", "2a", 0.1495, 0.6743, 0.6072], ["H", "2a", 0.2238, 0.1895, 0.5565], ["H", "2a", 0.2451, 0.3645, 0.2157], ["H", "2a", 0.2474, 0.8727, 0.3127], ["H", "2a", 0.4397, 0.5724, 0.5976], ["H", "2a", 0.4699, 0.8068, 0.1889], ["H", "2a", 0.4868, 0.4192, 0.4054], ["O", "2a", 0.3938, 0.7274, 0.829], ["O", "2a", 0.3961, 0.3635, 0.0207], ["N", "2a", 0.1074, 0.9986, 0.796], ["N", "2a", 0.2427, 0.0836, 0.7444], ["N", "2a", 0.4439, 0.8192, 0.93]]}}, "values": {"formation_energy_eV_per_atom": 0.02, "energy_above_hull_meV_per_atom": 371, "cohesive_energy_eV_per_atom": 5.21, "band_gap_eV": 1.93, "gap_is_direct": false, "least_direct_gap_eV": 1.96, "density_g_per_cm3": 1.56, "volume_Å3_per_atom": 9.43, "magnetic_order": "none", "covalent_groups_of_non_metals_per_formula_unit": {"C13H9N3O2": 1}, "dimensions_of_bonding": 0, "is_polar": true, "nearest_neighbours_Å": {"C–H": 1.08, "O–N": 1.22, "C–N": 1.31, "N–N": 1.37, "C–C": 1.38}, "neighbours": {"C1, C4, C7, C8, C9, C11, C12 and C13": "1 H at 1.08 Å and 2 C at 1.38 to 1.41 Å (C–C–C 117 to 122°)", "C2": "3 C (1 at 1.40, 1 at 1.41 and 1 at 1.42 Å)", "C3, C5 and C10": "1 N at 1.38 to 1.46 Å and 2 C at 1.39 to 1.41 Å", "C6": "1 H at 1.08 Å, 1 N at 1.31 Å and 1 C at 1.42 Å (N–C–C 112°)", "H1, H2, H3, H4, H5, H6, H7, H8 and H9": "1 C at 1.08 Å", "O1 and O2": "1 N at 1.22 to 1.23 Å", "N1": "1 N at 1.37 Å and 2 C at 1.38 and 1.40 Å", "N2": "1 C at 1.31 Å and 1 N at 1.37 Å (C–N–N 106°)", "N3": "2 O at 1.22 and 1.23 Å (124° apart) and 1 C at 1.46 Å"}, "lowest_mixture_of_other_formulas": [{"formula": "C", "share_of_atoms": 0.444}, {"formula": "NH4CH2O2N", "space_group": "Ibam", "share_of_atoms": 0.407, "formation_energy_eV_per_atom": -0.731, "structure_is_from": "the Materials Project"}, {"formula": "NH3", "space_group": "P2_13", "share_of_atoms": 0.148, "formation_energy_eV_per_atom": -0.365, "structure_is_from": "the Materials Project"}], "energy_above_that_mixture_meV_per_atom": 371}, "measured": ["Measured at 150 K: a = 7.519 Å, b = 7.223 Å, c = 10.049 Å and β = 103.63° (Crawford et al., Dalton transactions, 2010; COD 7025865). The relaxed volume is 4.0% smaller. In the measured cell, the relaxed fractional coordinates put every atom but H within 0.12 Å of its measured place, and every H within 0.22 Å. A measured place of H is often rough, above all where it was found with X-rays, which hardly see H and put it too near the atom that it is bonded to."], "notes_on_the_results": {"notes": ["DFT reaches this structure both by itself and after a learned potential has taken the relaxation's first steps. No distortion of lower symmetry was looked for, except any that an order of spins or orbitals brings, so the crystal may be unstable against one.", "The strongest bonds, judged by their lengths, form separate C₁₃H₉O₂N₃ groups, and the shortest contact between those is H–O at 2.33 Å. Between atoms other than H it is C–O at 3.11 Å.", "No moments survive from a start with parallel spins.", "The band gap is indirect, from Γ to the zone-boundary point k = (0.5, 0, −0.5). The least direct gap lies at Γ. Here k is in the reciprocal axes of the conventional cell.", "In our tests on crystals of molecules, so narrow a gap in r²SCAN+rVV10 was typically 25 to 40% narrower than HSE06's, which may itself be too narrow."]}, "run_times": {"relaxation_and_ground_state": ["The learned potential PET-MAD, first guess at the structure, which DFT may not use (54 atoms): 50 s on 4 vCPUs (AMD EPYC).", "r²SCAN+rVV10 single point, 2 runs (54 atoms, 18 k-points, spin-polarised): 9 to 16 s each on 16 vCPUs (AMD EPYC).", "r²SCAN+rVV10 relaxation, 4 runs (54 atoms): from 9 s (18 k-points, 2 steps) to 37 s (18 k-points, 14 steps) on 16 vCPUs (AMD EPYC), summing to 90 s.", "r²SCAN+rVV10 single point with band energies, 2 runs (54 atoms, 18 k-points): 10 s (bands at 10 k-points) and 45 s (bands at 56 k-points) on 16 vCPUs.", "Together these used 49 vCPU-minutes."]}}